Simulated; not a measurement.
{"formula": "Cr2GaN", "space_group": "P6_3/mmc", "property": "a calculation that gave no result", "of": {"calculation": "the vibrations' shifts with pressure"}, "method": {"name": "the vibrations' shifts with pressure, for the crystal as relaxed in r²SCAN", "program": "dft"}, "notes": ["The remaining notes are on the crystal's structure and ground state.", "r²SCAN can give a metal moments that are too large, or that the real one lacks, and can choose the wrong order."], "caution": "The crystal's structure or ground state is in some doubt; see the notes after the results.", "structure": {"cell": {"a": 2.881, "c": 12.941}, "sites": [["Cr", "4f", "1/3", "2/3", 0.5898], ["Ga", "2c", "1/3", "2/3", 0.25], ["N", "2a", 0, 0, 0]], "relaxed_in": "r²SCAN", "starting_structure": "a calculated one from the Materials Project"}, "ground_state": {"method": "r²SCAN", "program": "dft", "energy_above_hull_meV_per_atom": 32, "magnetic_order": "antiferromagnetic"}, "notes_on_the_results": {"notes": ["The force constants of the relaxed, squeezed and stretched cells couldn't all be had. The electrons, or their response, did not reach self-consistency.", "The remaining notes are on the crystal's structure and ground state.", "In its magnetic order, a distortion strains the crystal by up to 3.0% and shifts atoms by up to 0.06 Å, which is averaged out in the structure that is given."]}, "run_times": {"this_calculation": ["r²SCAN relaxation in a fixed cell, 6 runs (16 atoms, 468 k-points, spin-polarised): from 20 s (1 step) to 40 s (3 steps) on 16 vCPUs (AMD EPYC), summing to 2.8 min.", "r²SCAN finite-difference Γ-point phonons with their ground state, with its SCF unconverged, 2 runs (16 atoms, 468 k-points, spin-polarised): 22 to 40 min each on 16 vCPUs (AMD EPYC).", "Together these used 17 vCPU-hours."]}}